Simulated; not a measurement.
{"formula": "KCrO3(IO3)", "space_group": "P2_1/c", "property": "Bader charges", "method": {"name": "r²SCAN+rVV10, with Bader's analysis of the density", "program": "our DFT code", "known_error": "In our tests on over 100 crystals, our DFT code's and VASP's mean charges of an element differed by 0.01 e in the median, and by about 0.3 e at most, in perchlorates, where our DFT code's match a calculation with all the electrons."}, "notes": ["Sites are numbered by element in the order of the structure's list, and are given only where an element's atoms differ by 0.05 e or more.", "A Bader charge is not an oxidation state: in a salt it's usually smaller, and in an alloy it also counts how the atoms share the space.", "Our own script averages the atoms' charges, and gives any maximum of the density on a bond between two like atoms of a non-metal or metalloid to those atoms.", "The values leave out spin–orbit coupling.", "The remaining notes are on the crystal's structure and ground state.", "In a chromate or an alkali metal's vanadate, the gap in r²SCAN+rVV10 can be too wide, as four were by 15 to 23% in our tests."], "values": {"mean_charges_e": {"K": 0.89, "Cr": 2.18, "I": 2.72, "O": -0.96}, "charges_of_unlike_sites_e": {"O1": -0.83, "O2": -0.8, "O3": -1.09, "O4": -0.87, "O5": -1.08, "O6": -1.12}, "mean_basin_volumes_Å3": {"K": 18.5, "Cr": 7.3, "I": 16.2, "O": 15.9}}, "structure": {"cell": {"a": 8.964, "b": 4.61, "c": 13.905, "beta": 106.79}, "sites": [["K", "4e", 0.0918, 0.092, 0.1667], ["Cr", "4e", 0.2215, 0.527, 0.9747], ["I", "4e", 0.4296, 0.6499, 0.3375], ["O", "4e", 0.1216, 0.0948, 0.3675], ["O", "4e", 0.1161, 0.756, 0.5163], ["O", "4e", 0.2354, 0.5863, 0.2625], ["O", "4e", 0.2871, 0.2319, 0.554], ["O", "4e", 0.3841, 0.7262, 0.9585], ["O", "4e", 0.4511, 0.0152, 0.2927]], "relaxed_in": "r²SCAN+rVV10", "starting_structure": "a calculated one from the Materials Project"}, "ground_state": {"method": "r²SCAN+rVV10", "program": "our DFT code", "energy_above_hull_meV_per_atom": 4, "magnetic_order": "none"}, "run_times": {"this_property": ["Our DFT code, r²SCAN+rVV10 single point with Bader charges (36 atoms, 80 k-points): 31 s on 16 vCPUs (AMD EPYC)."]}}